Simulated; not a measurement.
{"formula": "Ag2ZrI8", "space_group": "C2/m", "property": "Bader charges", "method": {"name": "r²SCAN+rVV10, with Bader's analysis of the density", "program": "our DFT code", "known_error": "In our tests on over 100 crystals, our DFT code's and VASP's mean charges of an element differed by 0.01 e in the median, and by about 0.3 e at most, in perchlorates, where our DFT code's match a calculation with all the electrons."}, "notes": ["Sites are numbered by element in the order of the structure's list, and are given only where an element's atoms differ by 0.05 e or more.", "A Bader charge is not an oxidation state: in a salt it's usually smaller, and in an alloy it also counts how the atoms share the space.", "Our own script averages the atoms' charges, and gives any maximum of the density on a bond between two like atoms of a non-metal or metalloid to those atoms.", "The values leave out spin–orbit coupling.", "The remaining notes are on the crystal's structure and ground state.", "The gap of a halide in r²SCAN+rVV10 is typically 25 to 35% too narrow, by our tests."], "caution": "The crystal's structure or ground state is in some doubt; see the notes after the results.", "values": {"mean_charges_e": {"Ag": 0.32, "Zr": 2.04, "I": -0.33}, "charges_of_unlike_sites_e": {"I1": -0.42, "I2": -0.04, "I3": -0.44}, "mean_basin_volumes_Å3": {"Ag": 21.8, "Zr": 14.4, "I": 45.9}}, "structure": {"cell": {"a": 11.575, "b": 11.372, "c": 7.094, "beta": 108.26}, "sites": [["Ag", "4i", 0.1386, 0, 0.5987], ["Zr", "2a", 0, 0, 0], ["I", "4i", 0.24, 0, 0.2966], ["I", "4i", 0.413, 0, 0.8163], ["I", "8j", 0.0819, 0.1884, 0.8024]], "relaxed_in": "r²SCAN+rVV10", "starting_structure": "a calculated one from the Alexandria database"}, "ground_state": {"method": "r²SCAN+rVV10", "program": "our DFT code", "energy_above_hull_meV_per_atom": 60, "magnetic_order": "none"}, "notes_on_the_results": {"notes": ["The basins leave out 4% of the cell, where the density is under 0.001 electrons per bohr³.", "The remaining notes are on the crystal's structure and ground state.", "The crystal's relaxation moved far from the starting structure."]}, "run_times": {"this_property": ["Our DFT code, r²SCAN+rVV10 single point with Bader charges (11 atoms, 96 k-points): 28 s on 16 vCPUs (Intel Xeon)."]}}